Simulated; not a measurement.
{"formula": "CsRb3Ag2P2", "space_group": "Pm", "property": "relaxed structure and formation energy", "method": {"name": "r²SCAN+rVV10", "program": "dft"}, "notes": ["A learned potential took the relaxation's first steps, and DFT finished it. No distortion of lower symmetry was looked for, except any that an order of spins or orbitals brings, so the crystal may be unstable against one.", "The hull is built from a list of measured and predicted phases of these elements, in the same method. Most of those were relaxed by a learned potential and then loosely by DFT, which in a few left the potential's cell as it was.", "In our tests the cohesive energies of 22 transition metals missed by 0.4 eV per atom on average, and a compound carries its elements' errors in proportion.", "A label such as Rb1 counts that element's sites, in the structure's order.", "The formation energy is relative to bcc Cs, bcc Rb, fcc Ag and black P (measured enthalpies usually start from red P or else from white P, which lies higher).", "Our list of phases has no other structure of this formula, so none was compared.", "The gap in r²SCAN+rVV10 is typically 20 to 30% too narrow, by our tests."], "values": {"formation_energy_eV_per_atom": -0.413, "energy_above_hull_meV_per_atom": 5, "cohesive_energy_eV_per_atom": 2.5, "band_gap_eV": 1.28, "gap_is_direct": true, "least_direct_gap_eV": 1.28, "density_g_per_cm3": 4.42, "volume_Å3_per_atom": 31.29, "magnetic_order": "none", "dimensions_of_bonding": 3, "is_polar": true, "nearest_neighbours_Å": {"Ag–P": 2.44, "Rb–P": 3.46, "Rb–Rb": 3.53, "Cs–Rb": 3.57}, "neighbours": {"Cs": "7 Rb at 3.57 to 4.37 Å, 4 P (1 at 3.60, 1 at 3.61 and 2 at 3.71 Å) and 4 Ag (2 at 3.70 and 2 at 3.82 Å)", "Rb1": "4 P (1 at 3.46, 1 at 3.59 and 2 at 3.60 Å), 3 Cs (1 at 3.57, 1 at 4.18 and 1 at 4.37 Å), 4 Ag (2 at 3.69 and 2 at 4.01 Å) and 4 Rb (2 at 3.77 and 2 at 3.89 Å)", "Rb2": "5 Rb at 3.53 to 4.37 Å, 4 P (1 at 3.57, 1 at 3.66 and 2 at 3.70 Å), 4 Ag (2 at 3.65 and 2 at 3.85 Å) and 2 Cs at 3.87 Å", "Rb3": "4 P (1 at 3.50, 2 at 3.57 and 1 at 3.59 Å), 5 Rb at 3.53 to 4.37 Å, 4 Ag (2 at 3.66 and 2 at 4.02 Å) and 2 Cs at 3.77 Å", "Ag": "2 P at 2.44 Å (179° apart), 2 Ag at 3.04 and 3.05 Å, 4 Rb at 3.65 to 3.85 Å and 2 Cs at 3.70 and 3.82 Å", "P1 and P2": "2 Ag at 2.44 Å (77° apart), 6 Rb at 3.46 to 3.70 Å and 2 Cs at 3.60 to 3.71 Å"}, "lowest_mixture_of_other_formulas": [{"formula": "Rb2AgP", "space_group": "Cmcm", "share_of_atoms": 0.75, "formation_energy_eV_per_atom": -0.411, "structure_is_by_analogy": true}, {"formula": "Cs2AgP", "space_group": "Cmcm", "share_of_atoms": 0.25, "formation_energy_eV_per_atom": -0.44, "structure_is_by_analogy": true}], "energy_above_that_mixture_meV_per_atom": 5}, "structure": {"cell": {"a": 6.435, "b": 6.088, "c": 6.643, "beta": 105.84}, "sites": [["Cs", "1a", 0, 0, 0], ["Rb", "1a", 0.3479, 0, 0.6643], ["Rb", "1b", 0.0757, 0.5, 0.3721], ["Rb", "1b", 0.7328, 0.5, 0.7067], ["Ag", "2c", 0.5418, 0.2506, 0.1882], ["P", "1a", 0.7735, 0, 0.4391], ["P", "1b", 0.3062, 0.5, 0.9397]], "relaxed_in": "r²SCAN+rVV10", "before_relaxation": {"source": "a calculated one from the Open Quantum Materials Database", "space_group": "Pm", "cell": {"a": 6.591, "b": 6.273, "c": 6.631, "beta": 105.87}, "sites": [["Cs", "1a", 0, 0, 0], ["Rb", "1a", 0.3455, 0, 0.6571], ["Rb", "1b", 0.0665, 0.5, 0.3778], ["Rb", "1b", 0.7224, 0.5, 0.7182], ["Ag", "2c", 0.5359, 0.2506, 0.1902], ["P", "1a", 0.7682, 0, 0.4365], ["P", "1b", 0.2985, 0.5, 0.9473]]}}, "notes_on_the_results": {"notes": ["No moments survive from a start with parallel spins.", "The band gap is direct, at Γ."], "on_the_method": {"known_error": "On compounds with a large volume per atom in our tests, it missed measured formation enthalpies by 0.06 eV per atom and volumes by 1.7% on average. Its competing phases and elements may have used any of our builds. Put on one zero, their energies agreed within 0.13 meV per atom in nine of ten, but about one magnetic run in fifty ended in another state."}}, "run_times": {"relaxation_and_ground_state": ["The learned potential PET-MAD, first guess at the structure, which DFT may not use (8 atoms): 9 s on 4 vCPUs (AMD EPYC).", "r²SCAN+rVV10 single point, 2 runs (8 atoms): 24 s (36 k-points, spin-polarised) and 31 s (144 k-points) on 4 vCPUs (Intel Xeon).", "r²SCAN+rVV10 relaxation (8 atoms, 36 k-points, 5 steps): 24 s on 4 vCPUs (Intel Xeon).", "r²SCAN+rVV10 single point with band energies (8 atoms, 36 k-points, bands at 111 k-points): 9 s on 16 vCPUs (Intel Xeon).", "r²SCAN+rVV10 single point with band energies (8 atoms, 36 k-points, bands at 5 k-points): 14 s on 4 vCPUs (Intel Xeon).", "Together these used 9.2 vCPU-minutes."]}}